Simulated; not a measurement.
{"series": "The ions of BMeₙ(OMe), in the gas", "what_changes": "the number of Me ligands, n", "about": "These values are gathered from the members' own records, and the series may have further members that aren't given here. A pair of members is compared in the methods that have both. The methods disagree on it if two put it in opposite orders, each by more than any stated margin, and it's otherwise too close to tell if one is within that margin. Signs are counted likewise. A percentage is null where the mean size is within the margin. Agreement between methods doesn't show that they're right.", "quantities": [{"quantity": "the vertical ionisation energy, in eV", "methods_and_checks": ["Single points in PySCF, in a triple-zeta basis with diffuse functions (quadruple zeta for CCSD(T)), on ωB97X-D3(BJ) structures, with a shared spin–orbit shift and, unless the value is vertical, zero-point energy. A member may never have been made. The check that follows covers only the members that are marked as within it. On 58 measured vertical ionisation energies of main-group molecules (all closed-shell, and mostly halides, hydrides and organics), ωB97M-V is off by a mean of 0.14 eV (1.3%), which passes the limit of 3% that was set beforehand, as do its trends."], "members": [{"member": "B(OMe)", "ωB97M-V": 9.39, "PBE0-D3(BJ)": 9.13, "r²SCAN-D4": 8.99, "B2GP-PLYP-D3(BJ)": 9.15, "CCSD(T)": 9.36}, {"member": "BMe(OMe)", "ωB97M-V": 7.24, "PBE0-D3(BJ)": 7.47, "r²SCAN-D4": 7.5, "B2GP-PLYP-D3(BJ)": 7.34, "CCSD(T)": 7.35}, {"member": "BMe2(OMe)", "ωB97M-V": 10.4, "PBE0-D3(BJ)": 10.15, "r²SCAN-D4": 9.92, "B2GP-PLYP-D3(BJ)": 10.37, "CCSD(T)": 10.58}], "agreement": {"margin": 0.05, "all methods": {"on_each_member's_sign": {"agree": 3, "disagree": 0}, "on_each_pair's_order": {"agree": 3, "disagree": 0}}, "PBE0-D3(BJ) against ωB97M-V": {"on_each_member's_sign": {"agree": 3, "disagree": 0}, "on_each_pair's_order": {"agree": 3, "disagree": 0}, "mean_difference": -0.0933, "mean_absolute_difference_as_percent_of_the_mean_size": 2.7, "mean_absolute_difference_in_changes_between_members_as_percent_of_their_mean_size": 15.5}, "r²SCAN-D4 against ωB97M-V": {"on_each_member's_sign": {"agree": 3, "disagree": 0}, "on_each_pair's_order": {"agree": 3, "disagree": 0}, "mean_difference": -0.207, "mean_absolute_difference_as_percent_of_the_mean_size": 4.2, "mean_absolute_difference_in_changes_between_members_as_percent_of_their_mean_size": 23.4}, "B2GP-PLYP-D3(BJ) against ωB97M-V": {"on_each_member's_sign": {"agree": 3, "disagree": 0}, "on_each_pair's_order": {"agree": 3, "disagree": 0}, "mean_difference": -0.0567, "mean_absolute_difference_as_percent_of_the_mean_size": 1.4, "mean_absolute_difference_in_changes_between_members_as_percent_of_their_mean_size": 10.8}, "CCSD(T) against ωB97M-V": {"on_each_member's_sign": {"agree": 3, "disagree": 0}, "on_each_pair's_order": {"agree": 3, "disagree": 0}, "mean_difference": 0.0867, "mean_absolute_difference_as_percent_of_the_mean_size": 1.2, "mean_absolute_difference_in_changes_between_members_as_percent_of_their_mean_size": 6.6}}}, {"quantity": "the adiabatic ionisation energy, in eV", "methods_and_checks": ["Single points in PySCF, in a triple-zeta basis with diffuse functions (quadruple zeta for CCSD(T)), on ωB97X-D3(BJ) structures, with a shared spin–orbit shift and, unless the value is vertical, zero-point energy. A member may never have been made. Each ion has the lowest form that any start reached. Other isomers weren't searched for, and may lie lower. The check that follows covers only the members that are marked as within it. On 34 measured adiabatic ionisation energies of main-group molecules (mostly small hydrides, halides and alkyls, and none of Ga, In, Sn or Zn), ωB97M-V is off by a mean of 0.16 eV (1.6%), which passes the limit of 3% that was set beforehand, as do its trends."], "members": [{"member": "B(OMe)", "ωB97M-V": 9.06, "PBE0-D3(BJ)": 8.82, "r²SCAN-D4": 8.68, "B2GP-PLYP-D3(BJ)": 8.82, "CCSD(T)": 9.05}, {"member": "BMe(OMe)", "ωB97M-V": 5.57, "PBE0-D3(BJ)": 5.8, "r²SCAN-D4": 5.86, "B2GP-PLYP-D3(BJ)": 5.65, "CCSD(T)": 5.73}, {"member": "BMe2(OMe)", "ωB97M-V": 9.58, "PBE0-D3(BJ)": 9.39, "r²SCAN-D4": 9.23, "B2GP-PLYP-D3(BJ)": 9.54, "CCSD(T)": 9.71}], "agreement": {"margin": 0.05, "all methods": {"on_each_member's_sign": {"agree": 3, "disagree": 0}, "on_each_pair's_order": {"agree": 3, "disagree": 0}}, "PBE0-D3(BJ) against ωB97M-V": {"on_each_member's_sign": {"agree": 3, "disagree": 0}, "on_each_pair's_order": {"agree": 3, "disagree": 0}, "mean_difference": -0.0667, "mean_absolute_difference_as_percent_of_the_mean_size": 2.7, "mean_absolute_difference_in_changes_between_members_as_percent_of_their_mean_size": 11.7}, "r²SCAN-D4 against ωB97M-V": {"on_each_member's_sign": {"agree": 3, "disagree": 0}, "on_each_pair's_order": {"agree": 3, "disagree": 0}, "mean_difference": -0.147, "mean_absolute_difference_as_percent_of_the_mean_size": 4.2, "mean_absolute_difference_in_changes_between_members_as_percent_of_their_mean_size": 16.7}, "B2GP-PLYP-D3(BJ) against ωB97M-V": {"on_each_member's_sign": {"agree": 3, "disagree": 0}, "on_each_pair's_order": {"agree": 3, "disagree": 0}, "mean_difference": -0.0667, "mean_absolute_difference_as_percent_of_the_mean_size": 1.5, "mean_absolute_difference_in_changes_between_members_as_percent_of_their_mean_size": 8.0}, "CCSD(T) against ωB97M-V": {"on_each_member's_sign": {"agree": 3, "disagree": 0}, "on_each_pair's_order": {"agree": 3, "disagree": 0}, "mean_difference": 0.0933, "mean_absolute_difference_as_percent_of_the_mean_size": 1.2, "mean_absolute_difference_in_changes_between_members_as_percent_of_their_mean_size": 4.2}}}, {"quantity": "the peak of the total cross section for ionisation by electrons, in Å²", "methods_and_checks": ["The binary-encounter-Bethe (BEB) model, on PySCF's Hartree–Fock orbitals with its threshold moved to DFT's ionisation energy, or on G₀W₀'s levels from ωB97X-D3(BJ). Both have core potentials beyond Ne. On 13 measured peak cross sections of main-group molecules (etchants, CO2 and halides of Si, Ga, Ge and Sn), BEB on Hartree–Fock's levels is off by a mean of 1.54 Å² (20.6%), and it misses the limits that were set beforehand (20% in values, 50% in their differences, and 85% of those with the right sign). On those 13, BEB on G₀W₀'s levels is off by 22.7%, and misses the limits too. On 7 more (alcohols, oxides of nitrogen and C2H2), which are too few to judge, the two are off by 12.5% and 20.6%, or 16.1% and 19.5% with a rough value for SiMe4."], "members": [{"member": "B(OMe)", "BEB on Hartree–Fock's levels": 5.93, "BEB on G₀W₀'s levels": 6.36}, {"member": "BMe(OMe)", "BEB on Hartree–Fock's levels": 9.08, "BEB on G₀W₀'s levels": 9.92}, {"member": "BMe2(OMe)", "BEB on Hartree–Fock's levels": 11.8, "BEB on G₀W₀'s levels": 13.0}], "agreement": {"BEB on G₀W₀'s levels against BEB on Hartree–Fock's levels": {"on_each_member's_sign": {"agree": 3, "disagree": 0}, "on_each_pair's_order": {"agree": 3, "disagree": 0}, "mean_difference": 0.823, "mean_absolute_difference_as_percent_of_the_mean_size": 9.2, "mean_absolute_difference_in_changes_between_members_as_percent_of_their_mean_size": 13.1}}}, {"quantity": "the mean static electronic polarisability, in Å³", "methods_and_checks": ["ωB97M-V without its VV10 term, in PySCF, with all electrons in x2c-TZVPPall and diffuse functions. The polarisability is the electronic part alone, from the dipole in small static fields. The check that follows covers only the members that are marked as within it. On 16 measured polarisabilities (of hydrides, halides, three metallocenes and OsO4), ωB97M-V is off by a mean of 0.31 Å³ (3.6%), which passes the limit of 6% that was set beforehand, as do its trends."], "members": [{"member": "B(OMe)", "ωB97M-V": 5.65}, {"member": "BMe(OMe)", "ωB97M-V": 7.76}, {"member": "BMe2(OMe)", "ωB97M-V": 8.61}]}]}